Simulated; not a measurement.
{"formula": "Ca2CuAuAs2", "space_group": "P-6m2", "property": "optical response and colour of a metal", "method": {"name": "r²SCAN", "program": "dft", "known_error": "In our tests on 21 metals, its reflectance near 633 nm missed the measured one by 4 percentage points in the median, but by 19 to 28 in copper, TiN and AuAl₂, and in an earlier test by 38 in VN."}, "notes": ["The spectrum is that of independent particles, without local fields or spin–orbit coupling. The free electrons' damping isn't calculated, but taken as 0.1 eV. The transitions between bands are smeared by 0.1 eV, and their lifetimes, which would smooth peaks and dips, are left out.", "A reflectance is a flat surface's at normal incidence, and the colour is that of its mirror reflection in daylight. They and ε are means over polarisations. The film is free-standing and has that mean ε, and the sunlight is AM1.5G. The sphere is far smaller than the wavelength, and a value for a range is a mean over photon energy."], "caution": "Some of these results are doubtful; see the notes after them.", "values": {"unscreened_plasma_energy_of_free_electrons_eV": null, "polarisation_of_plasmon_and_onset": "none, as they are those of the mean ε", "lowest_plasmon_eV": null, "interband_onset_eV": null, "reflectance_percent": {"450 nm": 47, "550 nm": 49, "633 nm": 48, "650 nm": 46}, "permittivity_at_633_nm": {"ε1": 25, "ε2": 14}, "interband_ε2": {"0.5 eV": 8.9, "0.75 eV": 7.1, "1 eV": 4.7, "1.25 eV": 4.1, "1.5 eV": 5.4, "2 eV": 17, "3 eV": 16, "5 eV": 6.7}, "colour_CIELAB": {"L*": 75, "a*": -1, "b*": 2, "C*": 2}, "sunlight_absorbed_by_an_opaque_piece_percent": 58, "daylight_through_a_10_nm_film_percent": 21, "width_of_hyperbolic_range_eV": 0.0, "absorption_of_a_small_sphere_in_water_um2_per_um3": {"400 to 700 nm": 10, "700 to 1350 nm": 1.7}, "mean_interband_ε2_from_800_to_2500_nm": 5.9}, "structure": {"cell": {"a": 4.307, "c": 7.938}, "sites": [["Ca", "2g", 0, 0, 0.247], ["Cu", "1c", "1/3", "2/3", 0], ["Au", "1f", "2/3", "1/3", 0.5], ["As", "1d", "1/3", "2/3", 0.5], ["As", "1e", "2/3", "1/3", 0]], "relaxed_in": "r²SCAN", "starting_structure": "a calculated one from the Open Quantum Materials Database"}, "ground_state": {"method": "r²SCAN", "program": "dft", "energy_above_hull_meV_per_atom": 27, "magnetic_order": "none"}, "notes_on_the_results": {"notes": ["In this method it is a semimetal, whose few free carriers depend on how the Fermi level is smeared. Their plasma energy comes out about 0.7 eV (0.8 across c and 0.3 along c), which is too rough to count as a value, and the plasmon gets none either.", "Up to 8 eV, the mean ε₂ of the transitions between bands has a local peak of 21 at 2.2 eV. It is already over 1 at 0.3 eV, the lowest energy that is looked at, so no onset is given.", "At 633 nm, depending on the polarisation, it reflects 45% across c and 52% along c, a contrast of 7 points.", "The absorption of a small sphere of it in water has no strong, clear peak between 0.5 and 5 eV, but rises to 59 μm² per μm³ by 5 eV. The sphere's plasmon needs ε₁ near −3.5 and a small ε₂.", "From 4.88 eV to 6.40 eV, ε₁ is negative for one polarisation and positive for another, and that is the widest of several such stretches. But to count as hyperbolic it has to be larger in size than ε₂ in both, and no such range is 0.05 eV wide. Within that stretch it comes nearest at 5.56 eV, where ε is −1.6 + 6.7i across c and 3.5 + 4.8i along c."]}, "run_times": {"this_property": ["r²SCAN single point with independent-particle optics (6 atoms, 600 k-points, 92 bands, k·p interpolation between the k-points): 81 s on 4 vCPUs (Intel Xeon)."]}}